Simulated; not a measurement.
{"formula": "CoIr2Al3", "space_group": "P4/mmm", "property": "magnetocrystalline anisotropy and orbital moments", "method": {"name": "r²SCAN with spin–orbit coupling, in the projected form, by second variation, summed by tetrahedra", "program": "dft", "known_error": "On 20 ferromagnetic metals in our tests, given their measured structures and orders, it had the measured easy direction for 16 and the anisotropy constant within a factor of two for 10, but another order can reverse its sign. r²SCAN has no unique form for spins that can tilt. On 60 random magnets with small cells, in the DFT code but with smearing, older PAW data and coarser k-meshes, the spin–orbit part in its multicollinear form, which we trust less, differed from the projected form's by a median of 21%, and had the other sign for 6. In the projected form, second variation came within 10% of self-consistent runs for 56 of the 58 of those that had both."}, "notes": ["With so heavy an element, second variation can be a third off a self-consistent result.", "The anisotropy is for 0 K, and includes the dipolar energy. We haven't tested the orbital moments against measurements.", "The remaining notes are on the crystal's structure and ground state.", "r²SCAN puts the magnetic metals Cr, Fe and Co too low in energy beside many of their compounds, so one that has been made can seem unstable, most of all where that element is among its competing phases.", "r²SCAN can give a metal moments that are too large, or that the real one lacks, and can choose the wrong order."], "caution": "The crystal's structure or ground state is in some doubt; see the notes after the results.", "values": {"anisotropy_constant_MJ_per_m3": 0.086, "anisotropy_energy_meV_per_magnetic_atom": 0.041, "easy_axis": "c", "direction_is_clear_of_the_k_point_error": true, "orbital_moments_μB": {"spins along c": {"Co": 0.022, "Ir": 0.006}, "spins along a": {"Co": 0.022, "Ir": 0.01}}}, "structure": {"cell": {"a": 2.954, "c": 8.781}, "sites": [["Co", "1a", 0, 0, 0], ["Ir", "2g", 0, 0, 0.3275], ["Al", "1d", 0.5, 0.5, 0.5], ["Al", "2h", 0.5, 0.5, 0.1529]], "relaxed_in": "r²SCAN", "starting_structure": "a calculated one from the Open Quantum Materials Database"}, "ground_state": {"method": "r²SCAN", "program": "dft", "energy_above_hull_meV_per_atom": 8, "magnetic_order": "antiferromagnetic", "kind_of_order_is_decided_in_this_method": false}, "notes_on_the_results": {"notes": ["In the calculated order, spins are parallel out to 8.35 Å, and opposed in half of the Co–Co pairs at 8.78 Å and in none at 8.86 Å. The real crystal's pattern can be another.", "Spin–orbit coupling is added to the collinear state by second variation. In r²SCAN the spin moments within atomic spheres are Co ±0.77, Ir ±0.05 μB.", "The easy axis is c. Spins at right angles to it, along a, cost 0.041 meV per magnetic atom more, so K = 0.086 MJ/m³, to within about 0.018 from the k-points and how they are summed.", "In meV per magnetic atom, the energy along a less that along c is made of +0.045 from spin–orbit coupling in second variation with smearing, +0.001 from removing the smearing and −0.005 from the dipolar fields between the atoms (without a sample's shape). Half the change in each element's spin–orbit energy is Co +0.003, Ir +0.021, Al +0.001. That splits what two elements cause together equally between them, and would add up to the first part if second order were exact. Here the shares add up to +0.025, which is far from it, so they are at best a rough guide to which element causes the anisotropy.", "Orbital moments are means over a site's atoms, projected on orthogonalised (Löwdin) atomic orbitals, in second variation, and positive where parallel to the atom's spin.", "The dipolar part is summed over the spin density of the run without spin–orbit coupling. It leaves out each atom's field on itself, taking an atom to be all the points that lie nearest to it.", "In its projected form, r²SCAN sees the spin density only along the direction that is being tested, so a tilt of the spins away from that direction has no exchange field.", "The finest k-mesh has 4,374 points. The directions' energies are summed on it by tetrahedra, which have no smearing but converge more slowly with the k-mesh. The density, the spin and orbital moments and the elements' shares have a Gaussian smearing of 0.1 eV. The PAW data and the cutoff, of 627 eV, are the defaults of the DFT code.", "The remaining notes are on the crystal's structure and ground state.", "The magnetic order is undecided, since the lowest states are too close to rank with confidence."]}, "run_times": {"this_property": ["r²SCAN single point (24 atoms, 162 k-points, spin-polarised): 24 s on 8 vCPUs (Intel Xeon).", "NumPy and SciPy, dipolar sum over the spin density: 7 s on 8 vCPUs (Intel Xeon).", "r²SCAN single point with force-theorem magnetic anisotropy, continued from the converged state, 3 runs (24 atoms, 162 k-points, spin-polarised): from 94 s to 13 min (4,374-point k-mesh for the non-self-consistent bands) on 8 vCPUs (Intel Xeon), summing to 20 min.", "Together these used 2.7 vCPU-hours."]}}